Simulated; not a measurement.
{"formula": "SrY4Si3O13", "space_group": "P6_3", "property": "band gap under pressure", "method": {"name": "r²SCAN, from cells of slightly less and more volume with the shape and atoms relaxed, at 0 K", "program": "dft", "known_error": "In our tests of r²SCAN on nine mostly stiff crystals without moments, the gap's dE/d ln V was on average 1.0 eV from the measured one and its dE/dP 7 meV per GPa, though a soft crystal's error per GPa can be many times that."}, "notes": ["The remaining notes are on the crystal's structure and ground state.", "The gap in r²SCAN is typically 20 to 30% too narrow, by our tests."], "caution": "Some of these results are doubtful; see the notes after them.", "structure": {"cell": {"a": 9.363, "c": 6.901}, "sites": [["Sr", "2b", "1/3", "2/3", -0.0001], ["Y", "2b", "1/3", "2/3", 0.5007], ["Y", "6c", 0.0052, 0.2368, 0.752], ["Si", "6c", 0.0254, 0.3932, 0.2482], ["O", "2a", 0, 0, 0.2385], ["O", "6c", 0.0796, 0.3227, 0.4335], ["O", "6c", 0.0994, 0.3447, 0.0618], ["O", "6c", 0.1171, 0.5929, 0.2739], ["O", "6c", 0.1726, 0.6944, 0.7284]], "relaxed_in": "r²SCAN", "starting_structure": "a guess, made by putting other elements into another crystal's structure, and relaxing or resizing it with learned potentials"}, "values": {"gap_slope_with_pressure_meV_per_GPa": null, "gap_slope_with_log_volume_eV": null, "least_direct_gap_slope_with_log_volume_eV": null, "hydrostatic_bulk_modulus_GPa": 140}, "ground_state": {"method": "r²SCAN", "program": "dft", "energy_above_hull_meV_per_atom": 0, "band_gap_eV": 5.45, "magnetic_order": "none"}, "notes_on_the_results": {"notes": ["With 2% less and more volume (steps of 0.02 in ln V), and the shape and atoms relaxed, the pressure changes by +2.95 and −2.66 GPa, which is a bulk modulus of 140 GPa. Each 1% of volume changes a by 0.38% and c by 0.25%.", "The r²SCAN gap changes by +52 meV when squeezed and by −41 meV when stretched. Those make no single slope. The squeezed side alone gives a dE/d ln V of −2.62 eV and the stretched side −2.04, and neither counts as a result.", "The least direct gap changes by +54 meV when squeezed and by −42 meV when stretched. Those make no single slope. The squeezed side alone gives a dE/d ln V of −2.70 eV and the stretched side −2.08, and neither counts as a result.", "Its elastic constants didn't settle whether the structure is mechanically stable, and these results are for it with its symmetry kept."]}, "run_times": {"this_property": ["r²SCAN relaxation in a fixed cell, 7 runs (42 atoms, 96 k-points): from 26 s (4 steps) to 71 s (3 steps) on 16 vCPUs, summing to 5.0 min.", "r²SCAN single point with band energies, 3 runs (42 atoms, 36 k-points, bands at 34 k-points): 27 to 35 s each on 16 vCPUs (Intel Xeon), summing to 95 s.", "Together these used 1.7 vCPU-hours."]}}